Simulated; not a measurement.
{"formula": "CrMn2SbN", "space_group": "P4/mmm", "property": "band gap", "method": {"name": "HSE06, without phonons or spin–orbit coupling", "program": "dft", "known_error": "In our tests HSE06 left no gap in two magnets that are measured to have one of about 1 eV or more."}, "notes": ["The calculation keeps the crystal's symmetry, so it could miss a gap that needs orbitals or charges to order, or atoms to pair.", "The remaining notes are on the crystal's structure and ground state.", "r²SCAN can give a metal moments that are too large, or that the real one lacks, and can choose the wrong order.", "r²SCAN's large moments on Mn made several metals' volumes over 5% too large in our tests."], "caution": "The crystal's structure or ground state is in some doubt; see the notes after the results.", "structure": {"cell": {"a": 4.154, "c": 4.207}, "sites": [["Cr", "1a", 0, 0, 0], ["Mn", "2e", 0, 0.5, 0.5], ["Sb", "1c", 0.5, 0.5, 0], ["N", "1b", 0, 0, 0.5]], "relaxed_in": "r²SCAN", "starting_structure": "a calculated one from the Alexandria database"}, "values": {"band_gap_eV": 0.0}, "ground_state": {"method": "r²SCAN", "program": "dft", "energy_above_hull_meV_per_atom": 86, "band_gap_eV": 0.0, "band_gap_with_spin_orbit_eV": 0.0, "magnetic_order": "antiferromagnetic"}, "notes_on_the_results": {"notes": ["The remaining notes are on the crystal's structure and ground state.", "In its magnetic order, a distortion shifts atoms by up to 0.09 Å, which is averaged out in the structure that is given."]}, "run_times": {"this_property": ["HSE06 single point with band energies, 2 runs (10 atoms, 128 k-points, bands at 5 k-points, spin-polarised): 54 to 62 s each on 16 vCPUs (AMD EPYC).", "PBEsol+U single point, 2 runs (10 atoms, 16 k-points, spin-polarised): 7 s each on 4 vCPUs (AMD EPYC).", "PBEsol+U search for the lowest filling of the orbitals (10 atoms, 16 k-points, spin-polarised, light settings): 6 s on 4 vCPUs (AMD EPYC).", "Together these used 32 vCPU-minutes."]}}